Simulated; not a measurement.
{"formula": "Rb2KYF6", "space_group": "P2_1/c", "property": "Bader charges", "method": {"name": "r²SCAN, with Bader's analysis of the density", "program": "our DFT code", "known_error": "In our tests on over 100 crystals, our DFT code's and VASP's mean charges of an element differed by 0.01 e in the median, and by about 0.3 e at most, in perchlorates, where our DFT code's match a calculation with all the electrons."}, "notes": ["A Bader charge is not an oxidation state: in a salt it's usually smaller, and in an alloy it also counts how the atoms share the space.", "Our own script averages the atoms' charges, and gives any maximum of the density on a bond between two like atoms of a non-metal or metalloid to those atoms.", "The remaining notes are on the crystal's structure and ground state.", "The gap of a halide in r²SCAN is typically 25 to 35% too narrow, by our tests."], "structure": {"cell": {"a": 6.472, "b": 6.643, "c": 11.202, "beta": 124.93}, "sites": [["Rb", "4e", 0.2349, 0.0454, 0.7482], ["K", "2a", 0, 0, 0], ["Y", "2d", 0.5, 0, 0.5], ["F", "4e", 0.1891, 0.1864, 0.4582], ["F", "4e", 0.2633, 0.7349, 0.4456], ["F", "4e", 0.3643, 0.0376, 0.2735]], "relaxed_in": "r²SCAN", "starting_structure": "a calculated one from the Materials Project"}, "values": {"mean_charges_e": {"Rb": 0.91, "K": 0.89, "Y": 2.36, "F": -0.84}, "mean_basin_volumes_Å3": {"Rb": 27.1, "K": 19.2, "Y": 12.3, "F": 18.5}}, "ground_state": {"method": "r²SCAN", "program": "our DFT code", "energy_above_hull_meV_per_atom": 5, "magnetic_order": "none"}, "run_times": {"this_property": ["Our DFT code, r²SCAN single point with Bader charges (20 atoms, 96 k-points): 8 s on 16 vCPUs (AMD EPYC)."]}}